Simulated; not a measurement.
{"material": "IrO₂ on AlN(10-10)", "family": "contacts to nitride semiconductors", "design": {"semiconductor": "AlN", "face": "(10-10)", "contact": "IrO2"}, "name": "IrO₂ on AlN(10-10)", "semiconductor": "AlN", "semiconductor_face": "(10-10)", "contact": "IrO2", "contact_structure": "rutile type", "contact_space_group": "P4_2/mnm", "spin": "none, so any magnetic order is left out", "terminating_element": null, "segregated_element": null, "method": "Periodic cells of alternating semiconductor and contact, each with two interfaces and its own orientation of the contact, which takes the strain. The learned potential PET-MAD chose each cell's endings and arrangement. Our DFT code then relaxed all but the semiconductor's middle in r²SCAN (PAW, 480 eV). A barrier joins r²SCAN's Fermi level to the bulk's HSE06 band edges through the electrostatic potential in that middle, with spin–orbit coupling in the valence edge. It and the interface energy are means of the cell's two interfaces. The interface energy is against the bulk semiconductor and the strained contact, whose strain energy is the learned potential's, at the chemical potentials given, which are in the middle of any range that is left free, and against the pure element for any added atoms. That with no reservoir has each cell at the potentials that favour it least, of those that the two crystals allow. A relaxation has settled once its forces are under 0.12 eV/Å and the next step promises under 0.03 eV, or once they are under 0.35 eV/Å and two steps have gained under 0.03 eV.", "check_against_measurements": {"summary": "This method failed its comparison with measurements on such contacts. Against published electron barriers of 13 contacts on GaN and AlN, it was 1.16 eV off (root mean square), though studies of n-type and p-type layers differ by more than that among themselves. Within one study, the difference between two contacts was 1.00 eV off, which is worse than the 0.42 eV of predicting none. AlGaN₂, BN, most compounds and interface energies are unchecked. That comparison came before the search was made to favour stoichiometric faces, and a rerun of most of its cases was still worse than predicting none. The calculated gaps of GaN and AlN are 3.15 and 5.61 eV, against a measured 3.43 (Liu et al., MRS Proceedings) and 6.02 (Physical Review B 82, 075208, 2010). So these values are this method's, and aren't known to be a real contact's.", "properties": {}}, "notes": ["every interface is clean and at 0 K; the search lets the outer 3 to 4 Å of each crystal mix, which for a reactive metal can take up most or all of the contact, as that may be only 11 Å thick", "the search is short and can miss the lowest arrangement, and the barriers have no image lowering or band bending", "the k-mesh is shifted to leave out the zone's centre, so states at a band's very edge aren't sampled; a negative barrier means that the Fermi level lies in the band, and its size is rough", "VASP supplied the band edges' small steps from the k-mesh to the true extrema, and the spin–orbit shift", "in choosing the cells, any more or less N than a stoichiometric face has was priced at whichever end of the semiconductor's range of chemical potentials favours it least"], "caution": "Some of these results are doubtful; see the notes after them.", "electron_barrier_eV": 3.29, "hole_barrier_eV": 2.32, "hse06_band_gap_eV": 5.61, "interface_energy_J_per_m2": -1.73, "interface_energy_with_no_reservoir_J_per_m2": 0.07, "values_are": "means over the cells", "cells_without_a_result": 0, "barrier_standard_error_eV": 0.27, "barrier_standard_error_is": "from the 0.27 eV by which such a contact's cells usually scatter", "chemical_potentials_against_the_elements_eV": {"Al": -1.63, "N": -1.63, "Ir": -1.42, "O": -0.71}, "cells": [{"contact_face": "(210)", "contact_strains_percent": [-0.9, -1.8], "area_angstrom2": 61.8, "formula": "Al68Ir24N63O56", "electron_barrier_eV": 3.29, "hole_barrier_eV": 2.32, "interface_energy_J_per_m2": -1.73, "rough_electron_barriers_at_the_semiconductors_upper_and_lower_faces_from_the_field_in_its_middle_eV": [3.51, 3.08], "depth_of_the_deepest_atom_whose_bonding_differs_from_the_bulks_angstrom": 3.6, "k_mesh": [4, 4, 1], "largest_force_eV_per_angstrom": 0.349, "relaxation_settled": true, "thickest_mixed_layer_angstrom": 2.9, "contact_atoms": 80, "contact_atoms_over_3.6_angstrom_from_the_semiconductors": 34, "structure_from_the_learned_potential": {"lattice_angstrom": [[6.212, 0.0, 0.0], [0.0, 9.947, 0.0], [3.048, 3.105, 36.21]], "species": ["O", "O", "O", "Ir", "Ir", "O", "O", "O", "O", "Ir", "Al", "Ir", "O", "O", "Ir", "O", "O", "O", "Al", "Al", "N", "Al", "Al", "O", "O", "O", "N", "Al", "Al", "N", "Al", "N", "N", "Al", "Al", "N", "Al", "N", "N", "Al", "Al", "N", "N", "N", "N", "Al", "N", "Al", "Al", "Al", "Al", "N", "Al", "N", "Al", "N", "Al", "N", "Al", "N", "Al", "N", "Al", "N", "Al", "N", "Al", "N", "Al", "N", "Al", "N", "Al", "N", "Al", "N", "Al", "N", "Al", "N", "Al", "N", "Al", "N", "Al", "N", "Al", "N", "Al", "N", "Al", "N", "Al", "N", "Al", "N", "Al", "N", "Al", "N", "Al", "N", "Al", "N", "Al", "N", "Al", "N", "Al", "N", "Al", "N", "Al", "N", "Al", "N", "Al", "N", "Al", "N", "Al", "N", "Al", "N", "Al", "N", "Al", "N", "Al", "N", "Al", "N", "Al", "N", "Al", "Al", "N", "N", "N", "Al", "N", "Al", "Al", "N", "N", "Al", "N", "N", "O", "Al", "O", "O", "Al", "O", "O", "O", "Ir", "O", "Al", "O", "O", "Ir", "Ir", "O", "O", "O", "O", "Ir", "Ir", "O", "O", "O", "O", "Ir", "Ir", "O", "O", "O", "O", "Ir", "Ir", "O", "O", "O", "O", "Ir", "Ir", "O", "O", "O", "O", "Ir", "Ir", "O", "O", "O", "O", "Ir", "Ir", "O", "O", "O", "O", "Ir", "Ir", "O", "O", "O", "O", "Ir", "Ir"], "cartesian_positions_angstrom": [[0.133, 9.256, -15.14], [3.168, 9.224, -14.997], [4.481, 3.838, -14.968], [4.771, 0.398, -14.652], [1.655, 0.484, -14.602], [1.592, 6.867, -14.63], [4.75, 7.083, -14.598], [0.054, 1.649, -14.293], [3.285, 1.55, -14.046], [6.054, 3.515, -13.922], [1.619, 5.406, -13.646], [3.465, 3.374, -13.359], [1.526, 3.6, -13.021], [4.982, 9.5, -12.821], [5.455, 7.525, -12.852], [6.184, 5.517, -12.852], [3.195, 5.394, -12.821], [1.626, 9.951, -12.66], [0.088, 9.949, -11.476], [2.994, 9.929, -11.363], [3.165, 3.109, -11.205], [6.193, 4.952, -11.129], [3.138, 4.975, -11.104], [0.068, 8.112, -10.99], [3.033, 8.144, -10.94], [0.002, 3.168, -10.876], [4.658, 0.575, -10.45], [4.618, 7.477, -10.352], [4.656, 2.44, -10.318], [1.515, 0.622, -10.29], [1.595, 2.482, -10.328], [1.549, 5.6, -10.311], [4.671, 5.596, -10.269], [1.568, 7.462, -10.213], [4.659, 9.963, -8.596], [4.657, 8.058, -8.553], [1.539, 9.974, -8.523], [4.651, 3.072, -8.519], [1.577, 3.091, -8.523], [1.554, 4.977, -8.486], [4.661, 4.97, -8.48], [1.539, 8.064, -8.477], [3.113, 0.59, -7.644], [6.192, 0.6, -7.637], [3.107, 5.583, -7.617], [0.005, 2.495, -7.633], [0.0, 5.573, -7.612], [3.114, 7.487, -7.614], [6.191, 7.477, -7.611], [3.112, 2.486, -7.616], [3.11, 0.016, -5.837], [3.109, 8.063, -5.827], [3.106, 4.986, -5.821], [3.106, 3.087, -5.828], [6.206, 0.018, -5.836], [6.207, 8.063, -5.826], [6.213, 4.983, -5.819], [6.213, 3.086, -5.835], [1.553, 7.475, -4.931], [1.553, 5.576, -4.931], [1.553, 2.501, -4.931], [1.553, 0.602, -4.931], [4.659, 7.475, -4.931], [4.659, 5.576, -4.931], [4.659, 2.501, -4.931], [4.659, 0.602, -4.931], [4.659, 0.014, -3.138], [4.659, 8.062, -3.138], [4.659, 4.988, -3.138], [4.659, 3.089, -3.138], [1.553, 0.014, -3.138], [1.553, 8.062, -3.138], [1.553, 4.988, -3.138], [1.553, 3.089, -3.138], [3.106, 7.475, -2.242], [3.106, 5.576, -2.242], [3.106, 2.501, -2.242], [3.106, 0.602, -2.242], [6.212, 7.475, -2.242], [6.212, 5.576, -2.242], [6.212, 2.501, -2.242], [6.212, 0.602, -2.242], [6.212, 0.014, -0.448], [6.212, 8.062, -0.448], [6.212, 4.988, -0.448], [6.212, 3.089, -0.448], [3.106, 0.014, -0.448], [3.106, 8.062, -0.448], [3.106, 4.988, -0.448], [3.106, 3.089, -0.448], [4.659, 7.475, 0.448], [4.659, 5.576, 0.448], [4.659, 2.501, 0.448], [4.659, 0.602, 0.448], [1.553, 7.475, 0.448], [1.553, 5.576, 0.448], [1.553, 2.501, 0.448], [1.553, 0.602, 0.448], [1.553, 0.014, 2.242], [1.553, 8.062, 2.242], [1.553, 4.988, 2.242], [1.553, 3.089, 2.242], [4.659, 0.014, 2.242], [4.659, 8.062, 2.242], [4.659, 4.988, 2.242], [4.659, 3.089, 2.242], [6.212, 7.475, 3.138], [6.212, 5.576, 3.138], [6.212, 2.501, 3.138], [6.212, 0.602, 3.138], [3.106, 7.475, 3.138], [3.106, 5.576, 3.138], [3.106, 2.501, 3.138], [3.106, 0.602, 3.138], [3.106, 0.014, 4.931], [3.106, 8.062, 4.931], [3.106, 4.988, 4.931], [3.106, 3.089, 4.931], [6.212, 0.014, 4.931], [6.212, 8.062, 4.931], [6.212, 4.988, 4.931], [6.212, 3.089, 4.931], [1.554, 7.473, 5.793], [1.559, 5.575, 5.789], [1.558, 2.499, 5.842], [1.548, 0.608, 5.856], [4.658, 7.466, 5.8], [4.658, 5.566, 5.805], [4.65, 2.493, 5.843], [4.661, 0.602, 5.854], [1.502, 4.975, 7.568], [1.534, 8.108, 7.575], [4.742, 4.963, 7.607], [4.676, 8.1, 7.587], [1.541, 9.984, 7.673], [4.659, 9.985, 7.676], [4.631, 3.059, 7.687], [1.558, 3.089, 7.685], [3.096, 5.682, 8.287], [0.006, 7.373, 8.271], [0.036, 5.614, 8.373], [3.098, 7.585, 8.475], [6.209, 2.512, 8.543], [3.099, 0.604, 8.574], [6.206, 0.601, 8.63], [3.064, 2.45, 8.643], [3.156, 5.093, 9.564], [4.261, 4.613, 9.811], [3.094, 8.232, 10.016], [3.076, 9.888, 10.379], [0.06, 2.552, 10.432], [2.846, 2.607, 10.477], [6.193, 0.69, 10.526], [1.487, 6.679, 11.283], [4.654, 6.672, 11.292], [4.652, 0.226, 11.284], [4.552, 3.572, 11.319], [1.493, 0.168, 11.29], [1.52, 3.489, 11.487], [0.022, 4.532, 11.849], [2.972, 4.525, 12.014], [6.178, 6.406, 12.414], [3.06, 6.43, 12.42], [3.068, 8.311, 12.88], [6.167, 8.291, 12.903], [1.493, 2.733, 13.122], [4.62, 2.765, 13.148], [4.619, 9.461, 13.267], [1.51, 9.453, 13.269], [4.616, 6.07, 13.61], [1.509, 6.094, 13.62], [3.063, 0.653, 13.659], [6.169, 0.653, 13.665], [6.166, 2.461, 14.354], [3.064, 2.457, 14.344], [6.169, 4.286, 15.036], [3.058, 4.281, 15.037], [4.61, 8.853, 15.142], [1.51, 8.855, 15.14], [4.612, 5.449, 15.438], [1.51, 5.452, 15.441], [4.613, 2.115, 15.531], [1.514, 2.104, 15.523], [6.164, 6.621, 15.803], [3.059, 6.623, 15.804], [6.17, 8.49, 16.337], [3.058, 8.49, 16.343], [6.182, 0.384, 16.961], [3.068, 0.379, 16.982], [4.608, 4.87, 17.31], [1.505, 4.872, 17.31], [4.632, 1.533, 17.386], [1.522, 1.542, 17.387], [4.615, 8.139, 17.514], [1.493, 8.115, 17.525], [6.178, 2.691, 17.803], [3.078, 2.682, 17.824], [6.158, 4.508, 18.494], [3.058, 4.506, 18.502], [6.073, 6.35, 19.092], [2.991, 6.356, 19.08], [4.662, 0.941, 19.243], [1.524, 1.021, 19.268], [4.509, 7.52, 19.444], [1.41, 7.528, 19.388], [4.642, 4.155, 19.698], [1.5, 4.155, 19.693], [6.101, 8.695, 19.784], [2.972, 8.696, 19.754], [6.201, 0.583, 20.448], [3.093, 0.576, 20.386]]}, "structure_relaxed_in_r2scan": {"lattice_angstrom": [[6.212, 0.0, 0.0], [0.0, 9.947, 0.0], [2.895, 3.042, 36.207]], "species": ["O", "O", "O", "Ir", "Ir", "O", "O", "O", "O", "Ir", "Al", "Ir", "O", "O", "Ir", "O", "O", "O", "Al", "Al", "N", "Al", "Al", "O", "O", "O", "N", "Al", "Al", "N", "Al", "N", "N", "Al", "Al", "N", "Al", "N", "N", "Al", "Al", "N", "N", "N", "N", "Al", "N", "Al", "Al", "Al", "Al", "N", "Al", "N", "Al", "N", "Al", "N", "Al", "N", "Al", "N", "Al", "N", "Al", "N", "Al", "N", "Al", "N", "Al", "N", "Al", "N", "Al", "N", "Al", "N", "Al", "N", "Al", "N", "Al", "N", "Al", "N", "Al", "N", "Al", "N", "Al", "N", "Al", "N", "Al", "N", "Al", "N", "Al", "N", "Al", "N", "Al", "N", "Al", "N", "Al", "N", "Al", "N", "Al", "N", "Al", "N", "Al", "N", "Al", "N", "Al", "N", "Al", "N", "Al", "N", "Al", "N", "Al", "N", "Al", "N", "Al", "N", "Al", "N", "Al", "Al", "N", "N", "N", "Al", "N", "Al", "Al", "N", "N", "Al", "N", "N", "O", "Al", "O", "O", "Al", "O", "O", "O", "Ir", "O", "Al", "O", "O", "Ir", "Ir", "O", "O", "O", "O", "Ir", "Ir", "O", "O", "O", "O", "Ir", "Ir", "O", "O", "O", "O", "Ir", "Ir", "O", "O", "O", "O", "Ir", "Ir", "O", "O", "O", "O", "Ir", "Ir", "O", "O", "O", "O", "Ir", "Ir", "O", "O", "O", "O", "Ir", "Ir", "O", "O", "O", "O", "Ir", "Ir"], "cartesian_positions_angstrom": [[0.243, 9.322, -15.152], [3.288, 9.282, -15.076], [4.631, 4.049, -14.894], [4.879, 0.417, -14.643], [1.769, 0.513, -14.62], [1.748, 7.094, -14.632], [4.879, 7.138, -14.645], [0.15, 1.62, -14.154], [3.399, 1.547, -14.076], [6.06, 3.463, -13.78], [1.689, 5.604, -13.775], [3.501, 3.33, -13.339], [1.596, 4.124, -14.772], [5.024, 9.475, -12.827], [5.511, 7.509, -12.861], [6.346, 5.514, -12.848], [3.11, 5.325, -12.806], [1.696, 9.963, -12.661], [0.12, 9.948, -11.504], [3.013, 9.925, -11.368], [3.086, 3.104, -11.223], [6.207, 4.989, -11.137], [3.113, 4.973, -11.096], [0.077, 8.116, -10.98], [3.048, 8.147, -10.924], [0.036, 3.185, -10.942], [4.669, 0.594, -10.466], [4.633, 7.48, -10.376], [4.642, 2.459, -10.382], [1.517, 0.612, -10.281], [1.585, 2.462, -10.303], [1.548, 5.616, -10.277], [4.667, 5.588, -10.277], [1.577, 7.48, -10.209], [4.663, 9.972, -8.617], [4.664, 8.062, -8.561], [1.54, 9.97, -8.519], [4.655, 3.072, -8.556], [1.57, 3.096, -8.517], [1.553, 4.984, -8.476], [4.662, 4.972, -8.488], [1.544, 8.067, -8.464], [3.119, 0.593, -7.647], [6.191, 0.601, -7.637], [3.112, 5.583, -7.613], [-0.002, 2.493, -7.638], [-0.004, 5.575, -7.608], [3.123, 7.49, -7.616], [6.192, 7.482, -7.612], [3.117, 2.487, -7.628], [3.112, 0.018, -5.841], [3.11, 8.065, -5.827], [3.107, 4.985, -5.821], [3.108, 3.087, -5.835], [6.205, 0.018, -5.838], [6.206, 8.065, -5.825], [6.211, 4.983, -5.818], [6.211, 3.087, -5.839], [1.553, 7.475, -4.931], [1.553, 5.576, -4.931], [1.553, 2.501, -4.931], [1.553, 0.602, -4.931], [4.659, 7.475, -4.931], [4.659, 5.576, -4.931], [4.659, 2.501, -4.931], [4.659, 0.602, -4.931], [4.659, 0.014, -3.138], [4.659, 8.062, -3.138], [4.659, 4.988, -3.138], [4.659, 3.089, -3.138], [1.553, 0.014, -3.138], [1.553, 8.062, -3.138], [1.553, 4.988, -3.138], [1.553, 3.089, -3.138], [3.106, 7.475, -2.242], [3.106, 5.576, -2.242], [3.106, 2.501, -2.242], [3.106, 0.602, -2.242], [6.212, 7.475, -2.242], [6.212, 5.576, -2.242], [6.212, 2.501, -2.242], [6.212, 0.602, -2.242], [6.212, 0.014, -0.448], [6.212, 8.062, -0.448], [6.212, 4.988, -0.448], [6.212, 3.089, -0.448], [3.106, 0.014, -0.448], [3.106, 8.062, -0.448], [3.106, 4.988, -0.448], [3.106, 3.089, -0.448], [4.659, 7.475, 0.448], [4.659, 5.576, 0.448], [4.659, 2.501, 0.448], [4.659, 0.602, 0.448], [1.553, 7.475, 0.448], [1.553, 5.576, 0.448], [1.553, 2.501, 0.448], [1.553, 0.602, 0.448], [1.553, 0.014, 2.242], [1.553, 8.062, 2.242], [1.553, 4.988, 2.242], [1.553, 3.089, 2.242], [4.659, 0.014, 2.242], [4.659, 8.062, 2.242], [4.659, 4.988, 2.242], [4.659, 3.089, 2.242], [6.212, 7.475, 3.138], [6.212, 5.576, 3.138], [6.212, 2.501, 3.138], [6.212, 0.602, 3.138], [3.106, 7.475, 3.138], [3.106, 5.576, 3.138], [3.106, 2.501, 3.138], [3.106, 0.602, 3.138], [3.106, 0.014, 4.931], [3.106, 8.062, 4.931], [3.106, 4.988, 4.931], [3.106, 3.089, 4.931], [6.212, 0.014, 4.931], [6.212, 8.062, 4.931], [6.212, 4.988, 4.931], [6.212, 3.089, 4.931], [1.554, 7.475, 5.803], [1.56, 5.578, 5.776], [1.558, 2.498, 5.844], [1.549, 0.61, 5.853], [4.657, 7.463, 5.81], [4.656, 5.565, 5.802], [4.65, 2.494, 5.846], [4.661, 0.602, 5.852], [1.499, 4.983, 7.555], [1.537, 8.117, 7.579], [4.732, 4.971, 7.622], [4.669, 8.102, 7.591], [1.546, 9.989, 7.677], [4.652, 9.984, 7.679], [4.633, 3.057, 7.674], [1.554, 3.09, 7.677], [3.08, 5.684, 8.271], [0.006, 7.384, 8.283], [0.038, 5.629, 8.342], [3.092, 7.571, 8.494], [6.206, 2.512, 8.539], [3.098, 0.621, 8.578], [6.203, 0.602, 8.626], [3.067, 2.469, 8.646], [3.116, 5.044, 9.538], [4.25, 4.61, 9.766], [3.101, 8.24, 10.025], [3.077, 9.893, 10.388], [0.07, 2.554, 10.426], [2.841, 2.603, 10.485], [6.193, 0.686, 10.527], [1.493, 6.716, 11.261], [4.665, 6.694, 11.27], [4.657, 0.219, 11.283], [4.546, 3.574, 11.29], [1.492, 0.166, 11.29], [1.516, 3.473, 11.475], [0.028, 4.538, 11.822], [2.986, 4.53, 11.982], [6.182, 6.396, 12.406], [3.07, 6.42, 12.401], [3.074, 8.288, 12.886], [6.178, 8.27, 12.914], [1.503, 2.738, 13.106], [4.63, 2.722, 13.137], [4.628, 9.438, 13.27], [1.517, 9.431, 13.276], [4.619, 6.05, 13.582], [1.52, 6.079, 13.586], [3.071, 0.629, 13.659], [6.178, 0.632, 13.665], [6.172, 2.446, 14.335], [3.072, 2.436, 14.324], [6.177, 4.272, 15.005], [3.067, 4.265, 15.013], [4.618, 8.816, 15.152], [1.519, 8.826, 15.158], [4.62, 5.43, 15.418], [1.519, 5.435, 15.42], [4.619, 2.095, 15.506], [1.519, 2.092, 15.496], [6.173, 6.595, 15.791], [3.07, 6.596, 15.797], [6.174, 8.457, 16.346], [3.068, 8.457, 16.351], [6.183, 0.362, 16.954], [3.08, 0.362, 16.959], [4.618, 4.87, 17.305], [1.515, 4.875, 17.309], [4.634, 1.527, 17.363], [1.526, 1.529, 17.356], [4.617, 8.051, 17.528], [1.51, 8.073, 17.526], [6.186, 2.686, 17.783], [3.078, 2.682, 17.791], [6.17, 4.507, 18.49], [3.066, 4.503, 18.497], [6.127, 6.34, 19.11], [3.037, 6.336, 19.129], [4.651, 0.956, 19.219], [1.524, 0.993, 19.216], [4.58, 7.524, 19.435], [1.468, 7.52, 19.415], [4.635, 4.146, 19.683], [1.511, 4.17, 19.698], [6.143, 8.718, 19.73], [3.031, 8.704, 19.732], [6.198, 0.601, 20.391], [3.084, 0.6, 20.354]]}}], "notes_on_the_results": {"notes": ["in its cell the two crystals have mixed, so the interface isn't abrupt: the barrier there is that of the mixed layer found, and not of the contact's own crystal and face, and the interface energy includes the heat of that reaction, as far as this thin cell and short search let it go", "the search could add or remove atoms at the chemical potentials given, as if from a reservoir, and the interface energy includes what that gained; had the two crystals been their only source, with pure elements left over, the same cells would give 0.07 J/m², or less if those elements reacted in turn"]}, "run_times": ["structure search with the learned potential PET-MAD, 3 runs (208 to 219 atoms): 960 to 1,031 s each on 16 vCPUs (AMD EPYC).", "r²SCAN relaxation in our DFT code (211 atoms): 476 s on 16 vCPUs (Intel Xeon).", "r²SCAN single point in our DFT code (211 atoms): 629 s on 16 vCPUs (AMD EPYC)."]}